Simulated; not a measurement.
{"formula": "RbCoTiS3", "space_group": "P2_1/m", "property": "altermagnetism and spin splitting", "method": {"name": "r²SCAN", "program": "dft", "known_error": "Its classing of a given order agreed with a second analysis for all 137 antiferromagnets in our tests, so it is as sure as the calculated order and structure."}, "notes": ["These values belong to the calculated collinear order, which may well not be the real one, and another order would have others.", "In the calculated order, spins are opposed in all of the Co–Co pairs at 2.64 Å and in none at 3.59 Å. The real crystal's pattern can be another.", "The remaining notes are on the crystal's structure and ground state.", "r²SCAN's large moments can open a gap in a chalcogenide or pnictide of Fe, Co or Ni that is really a metal, as FeSe is, though a real gap may also be over twice as wide.", "r²SCAN can choose the wrong magnetic order, or give one to a crystal that really has none.", "r²SCAN puts the magnetic metals Cr, Fe and Co too low in energy beside many of their compounds, so this crystal's energy above the hull may be too high."], "structure": {"cell": {"a": 8.586, "b": 3.585, "c": 9.344, "beta": 115.17}, "sites": [["Rb", "2e", 0.2372, 0.25, 0.2536], ["Co", "2e", 0.0787, 0.25, 0.611], ["Ti", "2e", 0.6872, 0.25, 0.1586], ["S", "2e", 0.1278, 0.25, 0.8652], ["S", "2e", 0.5216, 0.25, 0.8628], ["S", "2e", 0.7857, 0.25, 0.4427]], "relaxed_in": "r²SCAN", "starting_structure": "a calculated one from the Alexandria database"}, "values": {"is_altermagnet": false, "largest_spin_moment_within_a_sphere_μB": 1.75}, "ground_state": {"method": "r²SCAN", "program": "dft", "energy_above_hull_meV_per_atom": 1, "magnetic_order": "antiferromagnetic"}, "notes_on_the_results": {"notes": ["It isn't an altermagnet, since an inversion takes one spin's atoms to the other's, which makes the two spins' bands the same at every k-point. None of the orders that were searched is one.", "The remaining notes are on the crystal's structure and ground state.", "Against the structure on which the magnetic orders were first compared, the lowest one's relaxation shifts atoms by up to 0.09 Å."]}}